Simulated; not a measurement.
{"formula": "Na2HgPtI6", "space_group": "P1", "property": "Bader charges", "method": {"name": "r²SCAN+rVV10, with Bader's analysis of the density", "program": "our DFT code", "known_error": "In our tests on over 100 crystals, our DFT code's and VASP's mean charges of an element differed by 0.01 e in the median, and by about 0.3 e at most, in perchlorates, where our DFT code's match a calculation with all the electrons."}, "notes": ["Sites are numbered by element in the order of the structure's list, and are given only where an element's atoms differ by 0.05 e or more.", "A Bader charge is not an oxidation state: in a salt it's usually smaller, and in an alloy it also counts how the atoms share the space.", "Our own script averages the atoms' charges, and gives any maximum of the density on a bond between two like atoms of a non-metal or metalloid to those atoms.", "The values leave out spin–orbit coupling.", "The remaining notes are on the crystal's structure and ground state.", "In our tests on compounds of Rh, Ir, Pd, Pt or Au with oxygen or a halogen, the gap in r²SCAN+rVV10 was typically 30 to 50% narrower than HSE06's, which may itself be too wide.", "With spin–orbit coupling a gap in r²SCAN+rVV10 is usually too narrow, so it needn't be nearer the real one than the gap without."], "values": {"mean_charges_e": {"Na": 0.87, "Hg": 0.41, "Pt": 0.0, "I": -0.36}, "charges_of_unlike_sites_e": {"I1": -0.36, "I2": -0.34, "I3": -0.35, "I4": -0.38, "I5": -0.31, "I6": -0.4}, "mean_basin_volumes_Å3": {"Na": 10.4, "Hg": 26.3, "Pt": 23.0, "I": 47.9}}, "structure": {"cell": {"a": 7.363, "b": 7.572, "c": 7.975, "alpha": 69.66, "beta": 65.15, "gamma": 66.32}, "sites": [["Na", "1a", 0, 0, 0], ["Na", "1a", 0.4481, 0.5193, 0.5205], ["Hg", "1a", 0.1652, 0.1766, 0.4437], ["Pt", "1a", 0.6498, 0.6725, 0.9659], ["I", "1a", 0.2914, 0.6, 0.1782], ["I", "1a", 0.3998, 0.0808, 0.6648], ["I", "1a", 0.583, 0.8894, 0.1943], ["I", "1a", 0.7315, 0.4236, 0.7632], ["I", "1a", 0.9136, 0.2977, 0.2367], ["I", "1a", 0.9928, 0.7731, 0.7375]], "relaxed_in": "r²SCAN+rVV10", "starting_structure": "a calculated one from the Alexandria database"}, "ground_state": {"method": "r²SCAN+rVV10", "program": "our DFT code", "energy_above_hull_meV_per_atom": 74, "magnetic_order": "none"}, "run_times": {"this_property": ["Our DFT code, r²SCAN+rVV10 single point with Bader charges (10 atoms, 5×5×5 k-mesh): 29 s on 16 vCPUs (Intel Xeon)."]}}